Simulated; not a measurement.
{"series": "H on O's site in different crystals, at a charge of +1, as a scatterer of heat", "what_changes": "the host, in order of its own conductivity", "about": "These values are gathered from the members' own records, and the series may have further members that aren't given here. A pair of members is compared in the methods that have both. The methods disagree on it if two put it in opposite orders, each by more than any stated margin, and it's otherwise too close to tell if one is within that margin. Signs are counted likewise. A percentage is null where the mean size is within the margin. Agreement between methods doesn't show that they're right.", "quantities": [{"quantity": "the thermal resistivity that 1e20 defects per cm³ add at 300 K, in m K/kW", "methods_and_checks": ["Each value is from VASP's force constants in that method, our T-matrix for one defect, and phono3py's Boltzmann equation, with our own sum over the three lowest branches. HSE06 and PBEsol take part of their force constants from r²SCAN, so the three aren't independent. Scattering by free carriers is left out, and for dopants that give them the measured added resistivity is typically four times r²SCAN's. For other impurities r²SCAN's is typically off by a factor of 1.6, either way. Both missed our pass mark of 1.5. Defects nearly always lower the conductivity, so the tally of signs says little here."], "members": [{"member": "monoclinic ZrO2", "note": "It's at 4e (0.4302, 0.1654, 0.6567).", "r²SCAN": 5.69, "HSE06": 5.63, "PBEsol": 5.41}, {"member": "In2O3", "note": "It's rough in every method, for a reason that its own record gives.", "r²SCAN": 26.5, "HSE06": 24.6, "PBEsol": 25.1}, {"member": "monoclinic HfO2", "note": "It's at 4e (0.4295, 0.1655, 0.6568).", "r²SCAN": 6.23, "HSE06": 6.24, "PBEsol": 6.01}, {"member": "α-Ga2O3", "r²SCAN": 4.17, "HSE06": 4.71, "PBEsol": 4.56}, {"member": "β-Ga2O3", "note": "It's at 4i (0.4963, 0, 0.7561).", "r²SCAN": 5.33, "HSE06": 5.21, "PBEsol": 5.83}, {"member": "ordered InGaZnO4", "note": "It's at 3a (0, 0, 0.3548).", "r²SCAN": 8.34, "HSE06": 8.18, "PBEsol": 8.34}, {"member": "Al2O3", "r²SCAN": 2.54, "HSE06": 2.5, "PBEsol": 2.58}, {"member": "ZnO", "note": "It's rough in r²SCAN and HSE06, for a reason that its own record gives.", "r²SCAN": 16.9, "HSE06": 15.5}, {"member": "SnO2", "note": "It's rough in r²SCAN and PBEsol, for a reason that its own record gives.", "r²SCAN": 10.8, "HSE06": 11.1, "PBEsol": 11.6}, {"member": "MgO", "r²SCAN": 2.24, "HSE06": 2.23, "PBEsol": 2.42}, {"member": "BeO", "r²SCAN": 2.54, "HSE06": 2.38, "PBEsol": 2.28}], "agreement": {"all methods": {"on_each_member's_sign": {"agree": 11, "disagree": 0}, "on_each_pair's_order": {"agree": 52, "disagree": 2, "too_close_to_tell": 1}}, "HSE06 against r²SCAN": {"on_each_member's_sign": {"agree": 11, "disagree": 0}, "on_each_pair's_order": {"agree": 54, "disagree": 0, "too_close_to_tell": 1}, "mean_difference": -0.273, "mean_absolute_difference_as_percent_of_the_mean_size": 5.1, "mean_absolute_difference_in_changes_between_members_as_percent_of_their_mean_size": 9.3}, "PBEsol against r²SCAN": {"on_each_member's_sign": {"agree": 10, "disagree": 0}, "on_each_pair's_order": {"agree": 42, "disagree": 2, "too_close_to_tell": 1}, "mean_difference": -0.025, "mean_absolute_difference_as_percent_of_the_mean_size": 5.5, "mean_absolute_difference_in_changes_between_members_as_percent_of_their_mean_size": 9.5}}}, {"quantity": "the fall in the conductivity, as a mean over directions, at 300 K with 1e20 defects per cm³, in per cent", "methods_and_checks": ["Each value is from VASP's force constants in that method, our T-matrix for one defect, and phono3py's Boltzmann equation, with our own sum over the three lowest branches. HSE06 and PBEsol take part of their force constants from r²SCAN, so the three aren't independent. Scattering by free carriers is left out, and for dopants that give them the measured added resistivity is typically four times r²SCAN's. For other impurities r²SCAN's is typically off by a factor of 1.6, either way. Both missed our pass mark of 1.5. Defects nearly always lower the conductivity, so the tally of signs says little here."], "members": [{"member": "monoclinic ZrO2", "note": "It's at 4e (0.4302, 0.1654, 0.6567).", "r²SCAN": 5.8, "HSE06": 5.7, "PBEsol": 5.5}, {"member": "In2O3", "note": "It's rough in every method, for a reason that its own record gives.", "r²SCAN": 25.4, "HSE06": 23.2, "PBEsol": 23.4}, {"member": "monoclinic HfO2", "note": "It's at 4e (0.4295, 0.1655, 0.6568).", "r²SCAN": 7.5, "HSE06": 7.5, "PBEsol": 7.4}, {"member": "α-Ga2O3", "r²SCAN": 6.3, "HSE06": 6.4, "PBEsol": 6.4}, {"member": "β-Ga2O3", "note": "It's at 4i (0.4963, 0, 0.7561).", "r²SCAN": 9.2, "HSE06": 7.9, "PBEsol": 9.1}, {"member": "ordered InGaZnO4", "note": "It's at 3a (0, 0, 0.3548).", "r²SCAN": 17.0, "HSE06": 17.2, "PBEsol": 16.3}, {"member": "Al2O3", "r²SCAN": 9.0, "HSE06": 8.4, "PBEsol": 8.5}, {"member": "ZnO", "note": "It's rough in r²SCAN and HSE06, for a reason that its own record gives.", "r²SCAN": 43.5, "HSE06": 44.4}, {"member": "SnO2", "note": "It's rough in r²SCAN and PBEsol, for a reason that its own record gives.", "r²SCAN": 33.8, "HSE06": 34.7, "PBEsol": 30.9}, {"member": "MgO", "r²SCAN": 10.1, "HSE06": 10.3, "PBEsol": 10.9}, {"member": "BeO", "r²SCAN": 46.9, "HSE06": 47.3, "PBEsol": 45.5}], "agreement": {"margin": 1.0, "all methods": {"on_each_member's_sign": {"agree": 11, "disagree": 0}, "on_each_pair's_order": {"agree": 49, "disagree": 0, "too_close_to_tell": 6}}, "HSE06 against r²SCAN": {"on_each_member's_sign": {"agree": 11, "disagree": 0}, "on_each_pair's_order": {"agree": 50, "disagree": 0, "too_close_to_tell": 5}, "mean_difference": -0.136, "mean_absolute_difference_as_percent_of_the_mean_size": 3.2, "mean_absolute_difference_in_changes_between_members_as_percent_of_their_mean_size": 5.9}, "PBEsol against r²SCAN": {"on_each_member's_sign": {"agree": 10, "disagree": 0}, "on_each_pair's_order": {"agree": 41, "disagree": 0, "too_close_to_tell": 4}, "mean_difference": -0.71, "mean_absolute_difference_as_percent_of_the_mean_size": 5.2, "mean_absolute_difference_in_changes_between_members_as_percent_of_their_mean_size": 8.3}}}, {"quantity": "the guest's mean stiffness against being moved alone, as a change in per cent from that of the atom that it replaces", "methods_and_checks": ["Each value is from VASP's force constants in that method, our T-matrix for one defect, and phono3py's Boltzmann equation, with our own sum over the three lowest branches. HSE06 and PBEsol take part of their force constants from r²SCAN, so the three aren't independent. Scattering by free carriers is left out, and for dopants that give them the measured added resistivity is typically four times r²SCAN's. For other impurities r²SCAN's is typically off by a factor of 1.6, either way. Both missed our pass mark of 1.5."], "members": [{"member": "monoclinic ZrO2", "note": "It's at 4e (0.4302, 0.1654, 0.6567).", "r²SCAN": -69.0, "HSE06": -69.0, "PBEsol": -69.0}, {"member": "In2O3", "note": "It's rough in every method, for a reason that its own record gives.", "r²SCAN": -78.0, "HSE06": -78.0, "PBEsol": -79.0}, {"member": "monoclinic HfO2", "note": "It's at 4e (0.4295, 0.1655, 0.6568).", "r²SCAN": -71.0, "HSE06": -71.0, "PBEsol": -71.0}, {"member": "α-Ga2O3", "r²SCAN": -76.0, "HSE06": -76.0, "PBEsol": -76.0}, {"member": "β-Ga2O3", "note": "It's at 4i (0.4963, 0, 0.7561).", "r²SCAN": -73.0, "HSE06": -73.0, "PBEsol": -73.0}, {"member": "ordered InGaZnO4", "note": "It's at 3a (0, 0, 0.3548).", "r²SCAN": -78.0, "HSE06": -78.0, "PBEsol": -78.0}, {"member": "Al2O3", "r²SCAN": -76.0, "HSE06": -75.0, "PBEsol": -76.0}, {"member": "ZnO", "note": "It's rough in r²SCAN and HSE06, for a reason that its own record gives.", "r²SCAN": -83.0, "HSE06": -82.0}, {"member": "SnO2", "note": "It's rough in r²SCAN and PBEsol, for a reason that its own record gives.", "r²SCAN": -81.0, "HSE06": -80.0, "PBEsol": -81.0}, {"member": "MgO", "r²SCAN": -71.0, "HSE06": -72.0, "PBEsol": -72.0}, {"member": "BeO", "r²SCAN": -79.0, "HSE06": -80.0, "PBEsol": -80.0}], "agreement": {"margin": 2.0, "all methods": {"on_each_member's_sign": {"agree": 11, "disagree": 0}, "on_each_pair's_order": {"agree": 36, "disagree": 0, "too_close_to_tell": 19}}, "HSE06 against r²SCAN": {"on_each_member's_sign": {"agree": 11, "disagree": 0}, "on_each_pair's_order": {"agree": 36, "disagree": 0, "too_close_to_tell": 19}, "mean_difference": 0.0909, "mean_absolute_difference_as_percent_of_the_mean_size": 0.6, "mean_absolute_difference_in_changes_between_members_as_percent_of_their_mean_size": 14.4}, "PBEsol against r²SCAN": {"on_each_member's_sign": {"agree": 10, "disagree": 0}, "on_each_pair's_order": {"agree": 30, "disagree": 0, "too_close_to_tell": 15}, "mean_difference": -0.3, "mean_absolute_difference_as_percent_of_the_mean_size": 0.4, "mean_absolute_difference_in_changes_between_members_as_percent_of_their_mean_size": 9.8}}}]}